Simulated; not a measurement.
{"formula": "Sc4GeC2As", "space_group": "P-6m2", "property": "orbital make-up of the electronic states", "method": {"name": "r²SCAN, with Löwdin's projections of the states", "program": "our DFT code", "known_error": "In our tests on 61 crystals, our DFT code and VASP agreed within 0.05 eV on a centre and 1 point on a share nine times in ten, but another choice of orbitals often changes a share by 10 to 60% of itself, and typically moves a centre by 0.1 eV, or by 0.3 for an early metal's d and 0.7 for a metal's p."}, "notes": ["Our DFT code projects the states on free atoms' orbitals, made orthogonal by Löwdin's method, and our own script averages over energy, so counts and shares are approximate.", "A shell's centre is the mean energy of the middle 80% of its filled states, over all its element's atoms, and its marks are the means around their 10% and 90% points. Its count includes its share of the bonds, so a formally empty shell has one too.", "Energies are from the Fermi level, and states are counted down to −17 eV. A shell may have gaps between its marks, so its centre is a mean and needn't be a level. Weight in a distant band can pull a mark far out, and the centre too.", "Densities of states are of both spins, and are converged to about 5%, except beside narrow peaks and in dips. Those at the Fermi level are averaged over about 0.1 eV, so beside a steep edge they take in its tail.", "The rest of the states lies in shells that aren't named, such as most elements' outer s, or in no orbital, as between the atoms. Most metals' empty p shells aren't projected on, so their neighbours' counts and shares take in part of that weight.", "The d shell of Sc is wide enough to take in part of the neighbours' states, so its weight in the filled states and at the Fermi level can be too high."], "values": {"filled_shells": {"Sc 3d": {"electrons_per_atom": 1.7, "centre_eV": null, "lower_mark_eV": null, "upper_mark_eV": -0.9}, "Ge 4s": {"electrons_per_atom": 1.6, "centre_eV": -7.9, "lower_mark_eV": -9.5, "upper_mark_eV": -4.8}, "Ge 4p": {"electrons_per_atom": 2.9, "centre_eV": -1.92, "lower_mark_eV": null, "upper_mark_eV": -0.7}, "C 2p": {"electrons_per_atom": 3.5, "centre_eV": -1.85, "lower_mark_eV": -3.2, "upper_mark_eV": -1.1}, "As 4s": {"electrons_per_atom": 1.7, "centre_eV": -10.77, "lower_mark_eV": -12.0, "upper_mark_eV": -8.2}, "As 4p": {"electrons_per_atom": 3.8, "centre_eV": -2.77, "lower_mark_eV": -4.5, "upper_mark_eV": -0.8}}, "states_at_the_fermi_level_per_eV_per_atom": 0.19, "mean_states_per_eV_per_atom_in_ranges_from_the_fermi_level": {"−1.5 to 0 eV": 0.64, "−0.3 to 0 eV": 0.18, "0 to 0.3 eV": 0.22, "0 to 1.5 eV": 0.36}, "shares_at_the_fermi_level_percent": {"Sc 3d": 42, "As 4p": 29, "Ge 4p": 21, "C 2p": 3, "Ge 4s": 1, "the rest": 3}, "states_at_the_fermi_level_per_eV_per_atom_of_its_element": {"Sc 3d": 0.16, "Ge 4s": 0.022, "Ge 4p": 0.32, "C 2p": 0.025, "As 4s": 0.007, "As 4p": 0.43}}, "structure": {"cell": {"a": 3.35, "c": 13.566}, "sites": [["Sc", "2g", 0, 0, 0.3477], ["Sc", "2h", "1/3", "2/3", 0.1664], ["Ge", "1a", 0, 0, 0], ["C", "2i", "2/3", "1/3", 0.2567], ["As", "1d", "1/3", "2/3", 0.5]], "relaxed_in": "r²SCAN", "starting_structure": "a calculated one from the Open Quantum Materials Database"}, "ground_state": {"method": "r²SCAN", "program": "our DFT code", "energy_above_hull_meV_per_atom": 85, "magnetic_order": "none"}, "notes_on_the_results": {"notes": ["Part of Sc 3d lies far down, among the s bands, which pull its lower mark down to −7.8 eV, and can pull its centre too, which comes out at −2.30 eV, so neither is given as a value.", "Part of Ge 4p lies far down, among the s bands, which pull its lower mark down to −4.8 eV, so that isn't given as a value.", "Within 1.5 eV of the Fermi level the density of states, per eV and atom and averaged over about 0.1 eV, is highest (1.81) at −1.20 eV. It stays above half of that from −1.73 to −1.02 eV, which reaches beyond those 1.5 eV. Within 1.5 eV of the Fermi level it is lowest (0.17) at −0.45 eV."]}, "run_times": {"this_property": ["Our DFT code, r²SCAN single point with density of states (8 atoms, 432 k-points, 2,645-point k-mesh for the density of states): 62 s on 4 vCPUs (Intel Xeon)."]}}